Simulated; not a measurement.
{"formula": "InP4N7", "space_group": "Pmn2_1", "property": "shifts of the vibrations at Γ with pressure", "method": {"name": "harmonic modes at Γ, from force constants by perturbation theory in r²SCAN, in cells with 2% less and more volume, with the shape and atoms relaxed", "program": "The DFT code, with our own scripts for the modes and their slopes", "known_error": "In our tests on 14 insulators without moments, half of 62 measured slopes, all under 10 cm⁻¹ per GPa, were met within 0.4, and nine in ten within 1.1."}, "notes": ["A Grüneisen parameter is −d ln ν/d ln V, and a slope is that times the frequency over the bulk modulus, both at zero pressure and 0 K.", "Under 50 cm⁻¹ neither a Grüneisen parameter nor a slope counts as a value, since a small error in the forces can change them much.", "In our tests, two codes' Grüneisen parameters differed by up to 0.15 for lines above 170 cm⁻¹, and mostly by up to 0.4 for those from 90 to 150, and none under 90 was compared. For a line near 90 cm⁻¹ that pressure softens fast, they were −5.9 and −4.4.", "Polar modes are taken at their transverse frequencies.", "The remaining notes are on the crystal's structure and ground state.", "The gap in r²SCAN is typically 20 to 30% too narrow, by our tests."], "caution": "Some of these results are doubtful; see the notes after them.", "values": {"highest_mode_slope_cm-1_per_GPa": 1.7, "highest_mode_gruneisen_parameter": 0.15, "least_gruneisen_parameter_of_modes_from_50_cm-1": -0.06, "modes": [{"frequency_cm-1": 43, "symmetry": "A1", "allowed_in": "Raman and infrared", "gruneisen_parameter": null, "slope_cm-1_per_GPa": null, "kinetic_energy_and_motion": "In 95%"}, {"frequency_cm-1": 48, "symmetry": "B2", "allowed_in": "Raman and infrared", "gruneisen_parameter": null, "slope_cm-1_per_GPa": null, "kinetic_energy_and_motion": "In 83%"}, {"frequency_cm-1": 69, "symmetry": "B2", "allowed_in": "Raman and infrared", "gruneisen_parameter": 1.7, "slope_cm-1_per_GPa": 1.0, "kinetic_energy_and_motion": "In 82%"}, {"frequency_cm-1": 77, "symmetry": "A1", "allowed_in": "Raman and infrared", "gruneisen_parameter": 3.0, "slope_cm-1_per_GPa": 1.9, "kinetic_energy_and_motion": "In 70%, P 16%"}, {"frequency_cm-1": 92, "symmetry": "A2", "allowed_in": "Raman", "gruneisen_parameter": 1.1, "slope_cm-1_per_GPa": 0.8, "kinetic_energy_and_motion": "In 97%"}, {"frequency_cm-1": 97, "symmetry": "B1", "allowed_in": "Raman and infrared", "gruneisen_parameter": 1.8, "slope_cm-1_per_GPa": 1.4, "kinetic_energy_and_motion": "In 63%, P 20%, N 17%"}, {"frequency_cm-1": 123, "symmetry": "B1", "allowed_in": "Raman and infrared", "gruneisen_parameter": 0.1, "slope_cm-1_per_GPa": 0.1, "kinetic_energy_and_motion": "P 54%, N 43%"}, {"frequency_cm-1": 125, "symmetry": "A2", "allowed_in": "Raman", "gruneisen_parameter": 0.9, "slope_cm-1_per_GPa": 1.0, "kinetic_energy_and_motion": "P 56%, N 42%"}, {"frequency_cm-1": 173, "symmetry": "A1", "allowed_in": "Raman and infrared", "gruneisen_parameter": 0.86, "slope_cm-1_per_GPa": 1.3, "kinetic_energy_and_motion": "N 80%, P 19%"}, {"frequency_cm-1": 198, "symmetry": "A2", "allowed_in": "Raman", "gruneisen_parameter": 0.23, "slope_cm-1_per_GPa": 0.4, "kinetic_energy_and_motion": "N 75%, P 25%"}, {"frequency_cm-1": 199, "symmetry": "B2", "allowed_in": "Raman and infrared", "gruneisen_parameter": 0.45, "slope_cm-1_per_GPa": 0.8, "kinetic_energy_and_motion": "N 73%, P 26%"}, {"frequency_cm-1": 222, "symmetry": "B1", "allowed_in": "Raman and infrared", "gruneisen_parameter": 0.88, "slope_cm-1_per_GPa": 1.6, "kinetic_energy_and_motion": "N 93%"}, {"frequency_cm-1": 222, "symmetry": "B2", "allowed_in": "Raman and infrared", "gruneisen_parameter": 0.81, "slope_cm-1_per_GPa": 1.5, "kinetic_energy_and_motion": "N 70%, P 30%"}, {"frequency_cm-1": 249, "symmetry": "A1", "allowed_in": "Raman and infrared", "gruneisen_parameter": 0.09, "slope_cm-1_per_GPa": 0.2, "kinetic_energy_and_motion": "N 53%, P 47%"}, {"frequency_cm-1": 256, "symmetry": "B2", "allowed_in": "Raman and infrared", "gruneisen_parameter": -0.06, "slope_cm-1_per_GPa": -0.1, "kinetic_energy_and_motion": "N 56%, P 44%"}, {"frequency_cm-1": 284, "symmetry": "A2", "allowed_in": "Raman", "gruneisen_parameter": 0.07, "slope_cm-1_per_GPa": 0.2, "kinetic_energy_and_motion": "N 71%, P 29%"}, {"frequency_cm-1": 298, "symmetry": "A1", "allowed_in": "Raman and infrared", "gruneisen_parameter": 0.33, "slope_cm-1_per_GPa": 0.8, "kinetic_energy_and_motion": "N 77%, P 23%"}, {"frequency_cm-1": 322, "symmetry": "B1", "allowed_in": "Raman and infrared", "gruneisen_parameter": 0.58, "slope_cm-1_per_GPa": 1.6, "kinetic_energy_and_motion": "P 56%, N 44%"}, {"frequency_cm-1": 343, "symmetry": "A2", "allowed_in": "Raman", "gruneisen_parameter": 0.18, "slope_cm-1_per_GPa": 0.5, "kinetic_energy_and_motion": "P 51%, N 49%"}, {"frequency_cm-1": 372, "symmetry": "A2", "allowed_in": "Raman", "gruneisen_parameter": 0.45, "slope_cm-1_per_GPa": 1.4, "kinetic_energy_and_motion": "P 76%, N 24%"}, {"frequency_cm-1": 390, "symmetry": "B2", "allowed_in": "Raman and infrared", "gruneisen_parameter": 0.95, "slope_cm-1_per_GPa": 3.1, "kinetic_energy_and_motion": "N 89%"}, {"frequency_cm-1": 395, "symmetry": "A1", "allowed_in": "Raman and infrared", "gruneisen_parameter": 0.43, "slope_cm-1_per_GPa": 1.4, "kinetic_energy_and_motion": "N 80%, P 20%"}, {"frequency_cm-1": 413, "symmetry": "A2", "allowed_in": "Raman", "gruneisen_parameter": 0.55, "slope_cm-1_per_GPa": 1.9, "kinetic_energy_and_motion": "N 75%, P 25%"}, {"frequency_cm-1": 417, "symmetry": "A1", "allowed_in": "Raman and infrared", "gruneisen_parameter": 0.68, "slope_cm-1_per_GPa": 2.4, "kinetic_energy_and_motion": "N 82%, P 18%"}, {"frequency_cm-1": 433, "symmetry": "B1", "allowed_in": "Raman and infrared", "gruneisen_parameter": 1.29, "slope_cm-1_per_GPa": 4.7, "kinetic_energy_and_motion": "N 74%, P 26%"}, {"frequency_cm-1": 439, "symmetry": "B2", "allowed_in": "Raman and infrared", "gruneisen_parameter": 1.09, "slope_cm-1_per_GPa": 4.0, "kinetic_energy_and_motion": "N 79%, P 21%"}, {"frequency_cm-1": 448, "symmetry": "A1", "allowed_in": "Raman and infrared", "gruneisen_parameter": 0.34, "slope_cm-1_per_GPa": 1.3, "kinetic_energy_and_motion": "N 63%, P 37%"}, {"frequency_cm-1": 449, "symmetry": "B1", "allowed_in": "Raman and infrared", "gruneisen_parameter": 0.19, "slope_cm-1_per_GPa": 0.7, "kinetic_energy_and_motion": "N 56%, P 44%"}, {"frequency_cm-1": 463, "symmetry": "A2", "allowed_in": "Raman", "gruneisen_parameter": 0.56, "slope_cm-1_per_GPa": 2.2, "kinetic_energy_and_motion": "N 61%, P 39%"}, {"frequency_cm-1": 468, "symmetry": "B2", "allowed_in": "Raman and infrared", "gruneisen_parameter": 0.26, "slope_cm-1_per_GPa": 1.0, "kinetic_energy_and_motion": "N 71%, P 29%"}, {"frequency_cm-1": 473, "symmetry": "A2", "allowed_in": "Raman", "gruneisen_parameter": 0.5, "slope_cm-1_per_GPa": 2.0, "kinetic_energy_and_motion": "P 67%, N 33%"}, {"frequency_cm-1": 476, "symmetry": "A1", "allowed_in": "Raman and infrared", "gruneisen_parameter": 0.57, "slope_cm-1_per_GPa": 2.3, "kinetic_energy_and_motion": "N 52%, P 48%"}, {"frequency_cm-1": 485, "symmetry": "B2", "allowed_in": "Raman and infrared", "gruneisen_parameter": 0.74, "slope_cm-1_per_GPa": 3.1, "kinetic_energy_and_motion": "N 93%"}, {"frequency_cm-1": 493, "symmetry": "B1", "allowed_in": "Raman and infrared", "gruneisen_parameter": 0.4, "slope_cm-1_per_GPa": 1.6, "kinetic_energy_and_motion": "N 53%, P 47%"}, {"frequency_cm-1": 504, "symmetry": "A1", "allowed_in": "Raman and infrared", "gruneisen_parameter": 0.51, "slope_cm-1_per_GPa": 2.2, "kinetic_energy_and_motion": "P 51%, N 49%"}, {"frequency_cm-1": 508, "symmetry": "B1", "allowed_in": "Raman and infrared", "gruneisen_parameter": 0.62, "slope_cm-1_per_GPa": 2.7, "kinetic_energy_and_motion": "N 76%, P 24%"}, {"frequency_cm-1": 538, "symmetry": "B2", "allowed_in": "Raman and infrared", "gruneisen_parameter": 0.51, "slope_cm-1_per_GPa": 2.3, "kinetic_energy_and_motion": "N 57%, P 43%"}, {"frequency_cm-1": 555, "symmetry": "A1", "allowed_in": "Raman and infrared", "gruneisen_parameter": 0.68, "slope_cm-1_per_GPa": 3.2, "kinetic_energy_and_motion": "N 71%, P 29%"}, {"frequency_cm-1": 590, "symmetry": "A2", "allowed_in": "Raman", "gruneisen_parameter": 0.5, "slope_cm-1_per_GPa": 2.5, "kinetic_energy_and_motion": "N 74%, P 26%"}, {"frequency_cm-1": 634, "symmetry": "B1", "allowed_in": "Raman and infrared", "gruneisen_parameter": 0.6, "slope_cm-1_per_GPa": 3.2, "kinetic_energy_and_motion": "P 81%, N 19%"}, {"frequency_cm-1": 643, "symmetry": "B2", "allowed_in": "Raman and infrared", "gruneisen_parameter": 0.65, "slope_cm-1_per_GPa": 3.5, "kinetic_energy_and_motion": "P 81%, N 19%"}, {"frequency_cm-1": 711, "symmetry": "A1", "allowed_in": "Raman and infrared", "gruneisen_parameter": 0.98, "slope_cm-1_per_GPa": 5.9, "kinetic_energy_and_motion": "P 56%, N 44%"}, {"frequency_cm-1": 721, "symmetry": "A2", "allowed_in": "Raman", "gruneisen_parameter": 0.87, "slope_cm-1_per_GPa": 5.3, "kinetic_energy_and_motion": "P 65%, N 35%; stretches P–N"}, {"frequency_cm-1": 731, "symmetry": "B1", "allowed_in": "Raman and infrared", "gruneisen_parameter": 0.64, "slope_cm-1_per_GPa": 4.0, "kinetic_energy_and_motion": "P 67%, N 33%"}, {"frequency_cm-1": 743, "symmetry": "B2", "allowed_in": "Raman and infrared", "gruneisen_parameter": 0.85, "slope_cm-1_per_GPa": 5.4, "kinetic_energy_and_motion": "N 52%, P 48%"}, {"frequency_cm-1": 763, "symmetry": "B2", "allowed_in": "Raman and infrared", "gruneisen_parameter": 0.66, "slope_cm-1_per_GPa": 4.3, "kinetic_energy_and_motion": "P 63%, N 37%"}, {"frequency_cm-1": 770, "symmetry": "A1", "allowed_in": "Raman and infrared", "gruneisen_parameter": 1.01, "slope_cm-1_per_GPa": 6.6, "kinetic_energy_and_motion": "N 68%, P 32%; stretches P–N"}, {"frequency_cm-1": 792, "symmetry": "B1", "allowed_in": "Raman and infrared", "gruneisen_parameter": 0.63, "slope_cm-1_per_GPa": 4.2, "kinetic_energy_and_motion": "P 52%, N 48%; stretches P–N"}, {"frequency_cm-1": 794, "symmetry": "A2", "allowed_in": "Raman", "gruneisen_parameter": 1.11, "slope_cm-1_per_GPa": 7.5, "kinetic_energy_and_motion": "N 83%, P 17%; stretches P–N"}, {"frequency_cm-1": 826, "symmetry": "A1", "allowed_in": "Raman and infrared", "gruneisen_parameter": 0.95, "slope_cm-1_per_GPa": 6.6, "kinetic_energy_and_motion": "P 58%, N 42%; stretches P–N"}, {"frequency_cm-1": 846, "symmetry": "B2", "allowed_in": "Raman and infrared", "gruneisen_parameter": 0.83, "slope_cm-1_per_GPa": 6.0, "kinetic_energy_and_motion": "P 62%, N 38%; stretches P–N"}, {"frequency_cm-1": 858, "symmetry": "A2", "allowed_in": "Raman", "gruneisen_parameter": 0.52, "slope_cm-1_per_GPa": 3.8, "kinetic_energy_and_motion": "P 66%, N 34%; stretches P–N"}, {"frequency_cm-1": 858, "symmetry": "A1", "allowed_in": "Raman and infrared", "gruneisen_parameter": 0.61, "slope_cm-1_per_GPa": 4.5, "kinetic_energy_and_motion": "P 64%, N 36%; stretches P–N"}, {"frequency_cm-1": 865, "symmetry": "B1", "allowed_in": "Raman and infrared", "gruneisen_parameter": 1.09, "slope_cm-1_per_GPa": 8.0, "kinetic_energy_and_motion": "N 86%; stretches P–N"}, {"frequency_cm-1": 868, "symmetry": "B2", "allowed_in": "Raman and infrared", "gruneisen_parameter": 1.1, "slope_cm-1_per_GPa": 8.1, "kinetic_energy_and_motion": "N 85%, P 15%; stretches P–N"}, {"frequency_cm-1": 882, "symmetry": "B1", "allowed_in": "Raman and infrared", "gruneisen_parameter": 0.82, "slope_cm-1_per_GPa": 6.1, "kinetic_energy_and_motion": "N 79%, P 21%; stretches P–N"}, {"frequency_cm-1": 885, "symmetry": "A2", "allowed_in": "Raman", "gruneisen_parameter": 0.91, "slope_cm-1_per_GPa": 6.8, "kinetic_energy_and_motion": "N 89%; stretches P–N"}, {"frequency_cm-1": 886, "symmetry": "A1", "allowed_in": "Raman and infrared", "gruneisen_parameter": 0.92, "slope_cm-1_per_GPa": 6.9, "kinetic_energy_and_motion": "N 89%; stretches P–N"}, {"frequency_cm-1": 918, "symmetry": "B2", "allowed_in": "Raman and infrared", "gruneisen_parameter": 0.75, "slope_cm-1_per_GPa": 5.9, "kinetic_energy_and_motion": "N 77%, P 23%; stretches P–N"}, {"frequency_cm-1": 1156, "symmetry": "B1", "allowed_in": "Raman and infrared", "gruneisen_parameter": 0.55, "slope_cm-1_per_GPa": 5.4, "kinetic_energy_and_motion": "N 80%, P 20%; stretches P–N"}, {"frequency_cm-1": 1179, "symmetry": "A2", "allowed_in": "Raman", "gruneisen_parameter": 0.48, "slope_cm-1_per_GPa": 4.8, "kinetic_energy_and_motion": "N 82%, P 18%; stretches P–N"}, {"frequency_cm-1": 1184, "symmetry": "A1", "allowed_in": "Raman and infrared", "gruneisen_parameter": 0.44, "slope_cm-1_per_GPa": 4.4, "kinetic_energy_and_motion": "N 80%, P 20%; stretches P–N"}, {"frequency_cm-1": 1199, "symmetry": "B1", "allowed_in": "Raman and infrared", "gruneisen_parameter": 0.29, "slope_cm-1_per_GPa": 2.9, "kinetic_energy_and_motion": "N 86%; stretches P–N"}, {"frequency_cm-1": 1200, "symmetry": "B2", "allowed_in": "Raman and infrared", "gruneisen_parameter": 0.32, "slope_cm-1_per_GPa": 3.2, "kinetic_energy_and_motion": "N 86%; stretches P–N"}, {"frequency_cm-1": 1217, "symmetry": "A2", "allowed_in": "Raman", "gruneisen_parameter": 0.03, "slope_cm-1_per_GPa": 0.3, "kinetic_energy_and_motion": "N 93%; stretches P–N"}, {"frequency_cm-1": 1236, "symmetry": "A1", "allowed_in": "Raman and infrared", "gruneisen_parameter": 0.06, "slope_cm-1_per_GPa": 0.6, "kinetic_energy_and_motion": "N 88%; stretches P–N"}, {"frequency_cm-1": 1256, "symmetry": "A2", "allowed_in": "Raman", "gruneisen_parameter": 0.4, "slope_cm-1_per_GPa": 4.3, "kinetic_energy_and_motion": "N 79%, P 21%; stretches P–N"}, {"frequency_cm-1": 1273, "symmetry": "B1", "allowed_in": "Raman and infrared", "gruneisen_parameter": 0.16, "slope_cm-1_per_GPa": 1.7, "kinetic_energy_and_motion": "N 83%, P 17%; stretches P–N"}, {"frequency_cm-1": 1323, "symmetry": "B2", "allowed_in": "Raman and infrared", "gruneisen_parameter": 0.15, "slope_cm-1_per_GPa": 1.7, "kinetic_energy_and_motion": "N 75%, P 25%; stretches P–N"}], "bulk_modulus_GPa": 118, "percent_change_of_axes_for_1_percent_of_volume": {"a": 0.32, "b": 0.36, "c": 0.33}}, "structure": {"cell": {"a": 12.233, "b": 4.982, "c": 4.672}, "sites": [["In", "2a", 0, 0.1729, 0], ["P", "4b", 0.119, 0.673, 0.4816], ["P", "4b", 0.2477, 0.8212, 0.9547], ["N", "2a", 0, 0.7485, 0.3692], ["N", "4b", 0.1345, 0.7532, 0.8101], ["N", "4b", 0.1511, 0.3699, 0.4084], ["N", "4b", 0.2133, 0.8794, 0.3066]], "relaxed_in": "r²SCAN", "starting_structure": "a calculated one from the Alexandria database"}, "ground_state": {"method": "r²SCAN", "program": "dft", "energy_above_hull_meV_per_atom": 61, "magnetic_order": "none"}, "notes_on_the_results": {"notes": ["The lines at 43 and 48 cm⁻¹ move too unevenly on the two sides to have a single slope. Squeezing and stretching give Grüneisen parameters of 6.06 and 0.75 at 43 cm⁻¹; 6.16 and 1.77 at 48 cm⁻¹. Any other figure for such a line is the mean of the two sides', and counts as no value.", "A separate calculation of its harmonic spectrum, by frozen waves, found no imaginary mode at its own wavevectors."]}, "run_times": {"this_property": ["r²SCAN relaxation in a fixed cell, 6 runs (24 atoms, 128 k-points): from 13 s (1 step) to 55 s (7 steps) on 16 vCPUs (AMD EPYC), summing to 3.6 min.", "r²SCAN DFPT Γ-point phonons with their ground state, 3 runs (24 atoms, 32 k-points): 30 to 85 s each on 16 vCPUs, summing to 2.7 min.", "Together these used 1.7 vCPU-hours."]}}